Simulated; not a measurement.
{"material": "amorphous Ta₆₅Ga₃₅ oxide", "nominal_atomic_percent": {"Ga": 11.11, "O": 68.25, "Ta": 20.63}, "how_its_cells_were_made": "The learned potential PET-MAD-S 1.6 cooled 6 melts of about 101 atoms (starting temperature 3900 to 4500 K) at 85 to 98 K/ps, with its pressure corrected to DFT's, to 45% of their starting temperature, and then to 300 K in a few ps. VASP, in r²SCAN+rVV10 without spin, then relaxed each glass's atoms and volume at 0 K. Springs kept the hot anions from pairing. So fast a quench leaves more disorder than a real glass has, and the composition may really crystallise or unmix.", "cell": "Number 3 of 6. One cell's values scatter about the glass's.", "atoms_in_the_cell": {"Ga": 11, "O": 69, "Ta": 21}, "structure": {"method": "A learned potential's quench, last relaxed in r²SCAN+rVV10 by our DFT code.", "cubic_cell_side_angstrom": 11.183, "positions_angstrom": {"Ga": [[1.97, 2.26, 3.71], [3.29, 9.39, 3.9], [7.11, 0.11, 9.28], [3.56, 4.27, 1.51], [8.31, 1.66, 5.78], [1.03, 5.16, 2.69], [7.51, 3.01, 2.97], [9.85, 9.47, 10.98], [8.03, 8.1, 1.98], [7.11, 10.22, 6.35], [10.52, 2.47, 3.61]], "O": [[10.99, 9.69, 1.21], [4.61, 9.29, 10.45], [10.82, 6.11, 1.38], [8.16, 1.78, 9.4], [8.94, 0.02, 0.08], [3.87, 8.17, 2.64], [0.49, 4.9, 10.3], [10.86, 1.89, 8.76], [1.49, 6.16, 6.78], [7.2, 6.99, 6.09], [4.75, 7.07, 4.88], [2.79, 4.52, 8.7], [5.02, 5.87, 7.56], [7.97, 1.57, 1.94], [10.12, 6.78, 5.54], [1.93, 9.58, 9.11], [2.14, 5.53, 1.19], [3.7, 1.01, 9.64], [7.06, 7.32, 3.55], [5.93, 2.53, 3.63], [0.76, 11.09, 7.21], [0.29, 3.79, 7.3], [9.88, 0.88, 6.39], [4.81, 10.24, 4.45], [1.82, 6.78, 9.38], [1.76, 10.07, 3.19], [3.53, 8.2, 7.74], [7.21, 7.23, 9.22], [8.46, 8.17, 0.14], [5.89, 9.16, 7.07], [2.76, 10.89, 0.78], [4.68, 6.88, 9.94], [0.61, 2.4, 5.02], [3.31, 1.13, 3.7], [2.21, 8.06, 0.26], [9.39, 7.94, 3.21], [6.61, 4.43, 9.34], [4.35, 4.5, 11.02], [5.35, 0.32, 1.9], [2.27, 2.05, 7.31], [8.85, 2.59, 4.26], [7.54, 9.86, 2.16], [3.47, 10.86, 7.04], [4.67, 1.72, 5.96], [10.29, 5.96, 8.35], [8.16, 10.78, 7.79], [8.06, 4.5, 2.09], [5.99, 0.98, 8.08], [0.54, 1.32, 2.73], [2.37, 3.88, 3.06], [1.17, 6.49, 3.91], [10.75, 3.99, 2.63], [0.43, 0.91, 0.13], [6.21, 7.48, 1.18], [9.77, 2.94, 0.2], [2.32, 8.64, 5.4], [10.34, 10.53, 9.37], [4.87, 3.14, 8.26], [9.33, 8.52, 8.23], [8.87, 5.56, 10.74], [8.72, 9.37, 5.68], [0.24, 8.81, 6.76], [3.6, 2.41, 1.08], [4.78, 5.27, 2.51], [6.08, 1.0, 10.81], [7.69, 3.05, 6.83], [6.98, 9.88, 10.41], [7.01, 0.47, 5.22], [10.72, 7.77, 10.4]], "Ta": [[3.98, 1.41, 7.78], [9.56, 4.63, 0.99], [4.18, 0.88, 0.34], [10.06, 10.15, 7.54], [2.17, 9.58, 7.22], [5.22, 6.97, 2.97], [7.15, 0.15, 1.14], [0.41, 1.91, 6.98], [8.6, 7.66, 4.9], [0.81, 7.26, 5.53], [5.07, 0.97, 4.32], [1.01, 5.11, 8.44], [0.99, 6.6, 0.01], [4.64, 4.9, 9.27], [5.41, 7.38, 6.6], [9.2, 7.0, 9.4], [10.12, 1.36, 10.39], [1.09, 10.92, 1.69], [6.24, 8.12, 10.56], [6.86, 2.81, 8.44], [3.16, 8.28, 9.78]]}}, "density": {"method": "The volume that VASP's r²SCAN+rVV10 gave after the learned potential's quench.", "known_error": "It was 4% from the measured density (root mean square) in 45 oxide glasses and dense films.", "g_per_cm3": 6.73}, "thermal_conductivity": {"method": "Calculated by the harmonic theory of Allen and Feldman, in r²SCAN+rVV10 without spin, by our plane-wave PAW DFT code. That relaxed the cell's atoms again at its volume, to 0.003 eV/Å, and found its force constants by perturbation theory, at 500 eV and Γ. They were interpolated to 4×4×4 wavevectors, with the long-ranged forces of the Born charges. A mode's diffusivity sums its couplings to the others by the heat flux, and we gave that sum's delta function a Gaussian's standard deviation of 1.1 meV, which is four spacings of the lower half of the modes. The modes have Bose–Einstein statistics, and the structure is frozen at every temperature. Anharmonicity, the long free paths of sound waves, any electrons' heat and a film's interfaces are left out.", "known_error": "It usually reads low, and it failed its check on films. For about 55 bulk oxide glasses at room temperature, it gave a median 0.8 of the measured value, and 0.65 to 1.1 for eight in ten. About a quarter of those were measured as diffusivities, which we multiplied by our own heat capacities. For 19 oxide and nitride films the median was 0.8 too, but that range was 0.5 to 1.6, and it predicted the changes between one laboratory's films no better than assuming none. In–Zn and In–Ga–Zn oxides read 0.45 to 0.75, and no oxide of Hf or Zr could be checked. Other temperatures are nearly unchecked, and the cold values can be much lower still, as Si₃N₄'s was at 100 K.", "at_300_k_w_per_m_k": 0.667, "along_x_y_and_z_at_300_k_w_per_m_k": [0.699, 0.597, 0.704], "by_temperature_w_per_m_k": {"100 K": 0.354, "150 K": 0.473, "200 K": 0.557, "250 K": 0.62, "300 K": 0.667, "400 K": 0.73, "500 K": 0.767, "600 K": 0.791}}, "dielectric_response": {"method": "Perturbation theory in r²SCAN+rVV10 by our DFT code, on a shifted 2×2×2 mesh, with the ions' part from the harmonic modes at Γ. One soft mode can dominate that part in a cell.", "known_error": "These weren't themselves checked against measurements. In 356 oxide cells both constants were a median 2% above those of a method in VASP, whose static constant erred by about 25% against measured oxides. That one was 1.6 to 1.8 times too high for five of nine films with much La or Zr, and only 0.4 to 0.6 of the four highest measured constants, those of Nb₂O₅, SrTa₂O₆, LaLuO₃ and a bismuth borate.", "electronic_dielectric_constant": 3.9, "static_dielectric_constant": 15.5, "mean_born_charges_e": {"Ga": 3.25, "O": -2.31, "Ta": 5.88}}, "run_times": ["r²SCAN+rVV10 relaxation, perturbation theory with a field and Allen–Feldman sums in our DFT code (101 atoms): 594 s on 16 vCPUs (AMD EPYC)."]}